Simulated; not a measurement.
{"formula": "MnTeSe4", "space_group": "C2/m", "property": "magnetocrystalline anisotropy and orbital moments", "method": {"name": "r²SCAN with spin–orbit coupling, in the projected form, by second variation, summed by tetrahedra", "program": "dft", "known_error": "On 20 ferromagnetic metals in our tests, given their measured structures and orders, it had the measured easy direction for 16 and the anisotropy constant within a factor of two for 10, but another order can reverse its sign. r²SCAN has no unique form for spins that can tilt. On 60 random magnets with small cells, in the DFT code but with smearing, older PAW data and coarser k-meshes, the spin–orbit part in its multicollinear form, which we trust less, differed from the projected form's by a median of 21%, and had the other sign for 6. In the projected form, second variation came within 10% of self-consistent runs for 56 of the 58 of those that had both."}, "notes": ["The anisotropy field is 2K/M, the magnetic hardness is √(K/μ₀M²), and the bound on the energy product is for a coercivity as large as that field.", "The anisotropy is for 0 K, and includes the dipolar energy. We haven't tested the orbital moments against measurements.", "An element's sites are numbered as they come in the structure.", "The remaining notes are on the crystal's structure and ground state.", "Without a U, r²SCAN+rVV10 can turn an insulating sulfide or selenide with moments into a metal, as r²SCAN did GaV₄S₈ in our tests, though most such metals had no gap in HSE06 either.", "r²SCAN+rVV10 can give a metal moments that are too large, or that the real one lacks, and can choose the wrong order."], "structure": {"cell": {"a": 13.494, "b": 3.736, "c": 6.57, "beta": 118.49}, "sites": [["Mn", "2a", 0, 0, 0], ["Te", "2d", 0, 0.5, 0.5], ["Se", "4i", 0.1319, 0, 0.8286], ["Se", "4i", 0.377, 0, 0.7373]], "relaxed_in": "r²SCAN+rVV10", "starting_structure": "a calculated one from the Alexandria database"}, "values": {"anisotropy_constant_MJ_per_m3": 0.65, "anisotropy_energy_meV_per_magnetic_atom": 0.59, "easy_axis": "[0.52 0 1]", "hard_axis": "[−0.40 0 1]", "direction_is_clear_of_the_k_point_error": true, "anisotropy_field_T": 6.7, "magnetic_hardness_parameter": 3.72, "bound_on_the_energy_product_kJ_per_m3": 12, "spin_magnetisation_T": 0.24, "orbital_moments_μB": {"spins along [0.52 0 1]": {"Mn": 0.04, "Se1": 0.013, "Se2": 0.015}, "spins along b": {"Mn": 0.032, "Se1": 0.011, "Se2": 0.016}}}, "ground_state": {"method": "r²SCAN+rVV10", "program": "dft", "energy_above_hull_meV_per_atom": 50, "magnetic_order": "ferromagnetic"}, "notes_on_the_results": {"notes": ["Spin–orbit coupling is added to the collinear state by second variation. In r²SCAN the spin moments within atomic spheres are Mn 3.42, Se1 −0.09, Se2 −0.14 μB.", "The easiest direction is [0.52 0 1]. Spins along b cost 0.59 meV per magnetic atom more, and along [−0.40 0 1], the hardest, 0.95. The barrier between the first two is K = 0.65 MJ/m³, to within about 0.03 from the k-points and how they are summed.", "In meV per magnetic atom, the energy along b less that along [0.52 0 1] is made of +0.58 from spin–orbit coupling in second variation with smearing, +0.03 from removing the smearing and −0.03 from the dipolar fields between the atoms (without a sample's shape). Half the change in each element's spin–orbit energy is Mn +0.00, Te +0.06, Se +0.53. That splits what two elements cause together equally between them, and would add up to the first part if second order were exact.", "Orbital moments are means over a site's atoms, projected on orthogonalised (Löwdin) atomic orbitals, in second variation, and positive where parallel to the atom's spin.", "The dipolar part is summed over the spin density of the run without spin–orbit coupling. It leaves out each atom's field on itself, taking an atom to be all the points that lie nearest to it.", "In its projected form, r²SCAN sees the spin density only along the direction that is being tested, so a tilt of the spins away from that direction has no exchange field.", "The finest k-mesh has 2,400 points. The directions' energies are summed on it by tetrahedra, which have no smearing but converge more slowly with the k-mesh. The density, the spin and orbital moments and the elements' shares have a Gaussian smearing of 0.1 eV. The PAW data and the cutoff, of 528 eV, are the defaults of the DFT code."]}, "run_times": {"this_property": ["r²SCAN single point (6 atoms, 300 k-points, spin-polarised): 34 s on 4 vCPUs (Intel Xeon).", "NumPy and SciPy, dipolar sum over the spin density: 4 s on 4 vCPUs (Intel Xeon).", "r²SCAN single point with force-theorem magnetic anisotropy, continued from the converged state (6 atoms, 300 k-points, 2,400-point k-mesh for the non-self-consistent bands, spin-polarised): 5.2 min on 4 vCPUs (Intel Xeon).", "Together these used 23 vCPU-minutes."]}}